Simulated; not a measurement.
{"formula": "UOIBr2", "space_group": "C2/m", "property": "band gap", "method": {"name": "HSE06, without phonons or spin–orbit coupling", "program": "dft", "known_error": "We have no test on such magnets, and in our tests on four magnetic dioxides of actinides HSE06 missed the measured gap by 0.3 eV on average."}, "notes": ["HSE06's band edges were sought on its k-mesh, at points where the ground state's bands lie at or near their edges, and where its own levels pointed to a narrower gap. So a place that symmetry doesn't fix is usually taken from those bands, and is only rough.", "Spin–orbit coupling, which is left out, splits a partly filled f shell, and may change this gap markedly.", "Coordinates of k are in the reciprocal axes of the conventional cell.", "The remaining notes are on the crystal's structure and ground state.", "A partly filled 5f shell has several states in r²SCAN, and a calculation can end in one that is up to 0.1 eV per atom above the lowest, with another gap and another ranking of the magnetic orders.", "The ground state's moments on uranium are the spins alone, without the orbital moments that spin–orbit coupling brings. The real moments on uranium, and their order, may be quite different, or they may vanish.", "r²SCAN puts the filled 5f levels of uranium too high and the empty ones too low, so the real gap may be much wider than r²SCAN's, as it was by 1.5 to 2 eV in our tests of three dioxides.", "r²SCAN+rVV10 can choose the wrong magnetic order, or give one to a crystal that really has none."], "caution": "The crystal's structure or ground state is in some doubt; see the notes after the results.", "structure": {"cell": {"a": 17.784, "b": 3.967, "c": 10.146, "beta": 121.77}, "sites": [["U", "4i", 0.1992, 0, 0.3152], ["O", "4i", 0.27, 0, 0.5846], ["I", "4i", 0.3607, 0, 0.3147], ["Br", "4i", 0.043, 0, 0.2871], ["Br", "4i", 0.3709, 0, 0.9337]], "relaxed_in": "r²SCAN+rVV10", "starting_structure": "a calculated one, made by putting other elements into a structure from the Materials Project or the Crystallography Open Database and relaxing it with the learned potential PET-OMat"}, "values": {"band_gap_eV": 1.57, "gap_type": "indirect", "valence_top_at": "Γ", "conduction_bottom_at": "near k = (0.6, 0.22, 0.21)", "least_direct_gap_eV": 1.62, "least_direct_gap_at": "Γ", "band_gap_with_spin_orbit_eV": null}, "ground_state": {"method": "r²SCAN+rVV10", "program": "dft", "energy_above_hull_meV_per_atom": 26, "band_gap_eV": 0.72, "band_gap_with_spin_orbit_eV": 0.54, "magnetic_order": "antiferromagnetic"}, "notes_on_the_results": {"notes": ["HSE06 with spin–orbit coupling isn't set up here for magnets. The change that the coupling makes in r²SCAN+rVV10 would leave a gap of 1.40 eV, but what it does to this partly filled shell there needn't hold in HSE06.", "The remaining notes are on the crystal's structure and ground state.", "A distortion to a lower symmetry strains the crystal by up to 0.3% and shifts atoms by up to 0.06 Å, which is averaged out in the structure that is given."]}, "run_times": {"this_property": ["HSE06 single point with band energies, 2 runs (10 atoms, 30 k-points, bands at 11 k-points, spin-polarised): 12 to 15 min each on 16 vCPUs (Intel Xeon).", "PBEsol+U single point, 2 runs (10 atoms, 12 k-points, spin-polarised): 38 to 85 s each on 4 vCPUs (Intel Xeon).", "PBEsol+U search for the lowest filling of the orbitals (10 atoms, 12 k-points, spin-polarised, light settings): 2.1 min on 4 vCPUs (Intel Xeon).", "Together these used 7.4 vCPU-hours."]}}